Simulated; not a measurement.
{"formula": "Se2S", "space_group": "C2", "property": "point defect", "of": {"defect": "S vacancy"}, "method": {"name": "r²SCAN+rVV10 supercell at one k-point, searched from several starting structures in PBEsol, corrected for its size, and set against HSE06's band edges", "program": "VASP 6.6.1, with our DFT code for the band edges and the permittivity, and pydefect 0.10.1 for the correction", "known_error": "Seven anion vacancies' levels were 0.6 eV from measured ones on average; formation energies were 0.5 eV off for Schottky and Frenkel pairs, nearly all in halides, and a like calculation of neutral oxygen vacancies was 0.8 eV off."}, "notes": ["Charges from +2 to −2 were calculated, in a supercell of 48 atoms whose images lie 11.5 Å apart. There, at one mean-value k-point, away from Γ, VASP relaxed 17 defect structures with PBEsol, and then, with r²SCAN+rVV10, the best at each charge that the defect held. A relaxation stops, often at its first step in the second functional, once it is predicted to gain under 4 meV more in the first or 8 meV in the second, and that gain is counted. One that runs out of steps may have up to 50 meV left. The size correction (after Kumagai and Oba) uses a static permittivity of 6.5 to 12.2 by axis.", "The remaining notes are on the crystal's structure and ground state.", "The gap in r²SCAN+rVV10 is typically 20 to 30% too narrow, by our tests."], "caution": "Some of these results are doubtful; see the notes after them.", "structure": {"cell": {"a": 7.288, "b": 4.448, "c": 4.824, "beta": 90.69}, "sites": [["Se", "4c", 0.1148, 0, 0.3256], ["S", "2a", 0, 0.6933, 0]], "relaxed_in": "r²SCAN+rVV10", "starting_structure": "a calculated one from the Alexandria database"}, "values": {"host_band_gap_eV": 2.05, "stable_charges": [1, 0, -1, -2], "transition_levels": [{"charges": "+1/0", "above_valence_band_eV": 0.19, "below_conduction_band_eV": 1.85}, {"charges": "0/-1", "above_valence_band_eV": 0.88, "below_conduction_band_eV": 1.17}, {"charges": "-1/-2", "above_valence_band_eV": 1.43, "below_conduction_band_eV": 0.62}], "formation_energy_with_fermi_level_at_valence_band_top_eV": {"+2": 1.17, "+1": 0.96, "0": 1.15, "-1": 2.03, "-2": 3.46}, "formation_energy_with_fermi_level_in_mid_gap_eV": 1.01, "growth_for_these_energies": {"favours_the_defect": "most", "chemical_potentials_from_elements_at_0_K_eV": {"S": 0.0}, "in_equilibrium_with": ["the phases into which the crystal would decompose, in its place", "elemental S"]}, "unpaired_electrons": {"+1": 1, "0": 0, "-1": 1, "-2": 0}, "capture_of_a_carrier": {"charge_before": 0, "captures": "electron", "zero_phonon_line_eV": 1.17, "relaxation_energy_eV": 0.29, "mean_phonon_energy_meV": null, "huang_rhys_factor": null, "classical_barrier_to_nonradiative_capture_eV": null, "emission_peak_if_radiative_eV": 0.88, "emission_width_at_300_K_eV": 0.29}}, "ground_state": {"method": "r²SCAN+rVV10", "program": "our DFT code", "energy_above_hull_meV_per_atom": 35, "magnetic_order": "none"}, "notes_on_the_results": {"notes": ["From another starting structure this defect rearranged the whole cell, so a lower form exists, its energies are upper limits, and its levels may be wrong.", "Aligned by the mean electrostatic potential, HSE06's valence-band top lies 0.25 eV below r²SCAN+rVV10's, and its conduction-band bottom 0.33 eV above r²SCAN+rVV10's, whose gap is 1.46 eV with the supercell's settings. Unless it is said below, a deep level stays put while those edges move, so its depth changes by that edge's shift.", "At a charge of 0, its 2 nearest Se (at first 2.24 Å away) move about 0.3 Å inwards, and two Se have formed a bond of 2.65 Å. At a charge of −1, with one unpaired electron and 69% of the atoms' spin on two Se, one Se atom nearby moves 2.0 Å, into the empty site, and then has 1 Se at 2.32 Å. At a charge of +1, with one unpaired electron and 81% of the atoms' spin on two Se, its 2 nearest Se (at first 2.24 Å away) move by up to 0.8 Å outwards and 0.2 Å inwards, and two Se have formed a bond of 2.46 Å. At a charge of −2, one Se atom nearby moves 1.8 Å, into the empty site, and then has 3 Se at 2.36 to 2.85 Å, and 4 atoms have between them formed 3 Se–Se bonds of 2.36 to 2.85 Å.", "At a charge of +2 it or the atoms near it can rearrange, but the best such structure that was found misses being stable by 0.21 eV where it comes nearest: its 2 nearest Se (at first 2.24 Å away) move about 0.85 Å outwards, and 4 atoms have between them formed 2 Se–Se bonds of 2.49 to 2.56 Å.", "These energies put the crystal 35 meV per atom above its competing phases of other formulas, so it is taken as level with them, which narrows the chemical potentials' range or fixes them.", "At a charge of 0 the defect can capture an electron from the conduction-band bottom, which frees 1.17 eV. The atoms then rearrange, by 16.6 amu^½ Å in mass-weighted distance, and give 0.29 eV to phonons, so the emission peaks at 0.88 eV. An atom moves by 1.5 Å or more, so that distance is too long if a like site lies nearer. By the forces that set off that motion, the phonons' mean energy is 12 meV, and so the Huang–Rhys factor is 24. That makes the band 0.14 eV wide at half its height in the cold, and 0.29 eV at 300 K. The two states' parabolas cross 0.68 eV up, which is the classical barrier to capture without light. Any error in HSE06's gap passes into these energies. One pair of parabolas doesn't describe so long a move, so the phonons' energy, the Huang–Rhys factor and the barrier can't be trusted. In our tests in GaN, this method's emission peaks were 0.15 to 0.9 eV too low.", "With the Fermi level less than 0.32 eV below the conduction-band bottom its energy is below zero, so it would form until it had pushed the Fermi level back.", "The level (+1/0) lies inside r²SCAN's own valence band, and would leave the gap if it moved with that edge to HSE06's. At a charge of −2 it has in effect become Se on S's site beside a vacancy of Se. No barrier to that change was calculated, so a plain vacancy may persist, with other levels. Only the nearest neighbours are listed, so longer bonds may be left out.", "The remark that a lower form exists rests on a run at a charge of −4, beyond the charges that were calculated here. So a further charge may be stable, but that doesn't show a lower form at any of these."]}, "run_times": {"this_property": ["Our DFT code, r²SCAN single point, 2 runs (3 atoms): 6 s (128 k-points) and 9 s (486 k-points) on 4 vCPUs (Intel Xeon).", "Our DFT code, r²SCAN single point with band energies, 3 runs (3 atoms, 128 k-points): from 6 s (bands at 27 k-points) to 11 s (bands at 215 k-points) on 4 vCPUs (Intel Xeon), summing to 24 s.", "Our DFT code, HSE06 single point with band energies (3 atoms, 180 k-points, bands at 7 k-points): 59 s on 16 vCPUs (Intel Xeon).", "Our DFT code, r²SCAN single point with band energies (3 atoms, 240 k-points, bands at 4 k-points): 4 s on 4 vCPUs (AMD EPYC).", "Our DFT code, r²SCAN DFPT Γ-point phonons, permittivity and Born charges with their ground state (3 atoms, 180 k-points, further k-points of its own for the field's response): 17 s on 16 vCPUs (Intel Xeon).", "pydefect, finite-size charge corrections, 18 runs: 2 to 3 s each on 4 vCPUs (AMD EPYC), summing to 37 s.", "Its runs, timed or not, include those on the perfect crystal, and any on an element, but not those behind its hull of competing phases."]}}